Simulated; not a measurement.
{"formula": "GaSn2Ge", "space_group": "I-42d", "property": "optical response and colour of a metal", "method": {"name": "r²SCAN", "program": "dft", "known_error": "In our tests on 21 metals, its reflectance near 633 nm missed the measured one by 4 percentage points in the median, but by 19 to 28 in copper, TiN and AuAl₂, and in an earlier test by 38 in VN."}, "notes": ["The spectrum is that of independent particles, without local fields or spin–orbit coupling. The free electrons' damping isn't calculated, but taken as 0.1 eV. The transitions between bands are smeared by 0.1 eV, and their lifetimes, which would smooth peaks and dips, are left out.", "A reflectance is a flat surface's at normal incidence, and the colour is that of its mirror reflection in daylight. They and ε are means over polarisations. The film is free-standing and has that mean ε, and the sunlight is AM1.5G. The sphere is far smaller than the wavelength, and a value for a range is a mean over photon energy. The dip is the lowest clear local minimum from 390 to 750 nm, and its place is only rough.", "The lowest plasmon is taken as the first energy at which ε₁ rises through zero with an ε₂ under 2, or under 5 if that zero is sharp. The strongest peak of energy loss can lie far higher. Over 8 eV ε₁ often grazes zero, so the plasmon can be many eV wide, and another zero could have counted. Its energy hasn't been tested against measurement.", "The remaining notes are on the crystal's structure and ground state.", "r²SCAN puts grey tin, the reference for Sn, about 0.1 eV per atom too far below white tin, the metal (against the real difference in Mehl et al., arXiv:2010.07168). So a metal's formation energy can be about 0.1 eV too high for each Sn atom, as our fit to measured intermetallics also finds, with a wide scatter. That changes its energy above the hull only where elemental Sn is a competing phase."], "structure": {"cell": {"a": 6.198, "c": 12.077}, "sites": [["Ga", "4a", 0, 0, 0], ["Sn", "8d", 0.2501, 0.25, 0.125], ["Ge", "4b", 0, 0, 0.5]], "relaxed_in": "r²SCAN", "starting_structure": "a calculated one from the Alexandria database"}, "values": {"unscreened_plasma_energy_of_free_electrons_eV": 4.32, "least_unscreened_plasma_energy_over_polarisations_eV": 4.17, "polarisation_of_plasmon_and_onset": "none, as they are those of the mean ε", "lowest_plasmon_eV": 13.68, "interband_onset_eV": null, "reflectance_percent": {"450 nm": 37, "550 nm": 31, "633 nm": 34, "650 nm": 35}, "permittivity_at_633_nm": {"ε1": 3.8, "ε2": 8.5}, "dip_in_reflectance": {"wavelength_nm": 550, "reflectance_percent": 31}, "interband_ε2": {"0.5 eV": 25, "0.75 eV": 12, "1 eV": 9.4, "1.25 eV": 11, "1.5 eV": 7.4, "2 eV": 8.0, "3 eV": 13, "5 eV": 8.8}, "colour_CIELAB": {"L*": 63, "a*": 5, "b*": -6, "C*": 8}, "sunlight_absorbed_by_an_opaque_piece_percent": 54, "daylight_through_a_10_nm_film_percent": 47, "width_of_hyperbolic_range_eV": 0.0, "absorption_of_a_small_sphere_in_water_um2_per_um3": {"400 to 700 nm": 11, "700 to 1350 nm": 12}, "mean_interband_ε2_from_800_to_2500_nm": 12}, "ground_state": {"method": "r²SCAN", "program": "dft", "energy_above_hull_meV_per_atom": 97, "magnetic_order": "none"}, "notes_on_the_results": {"notes": ["The free electrons' plasma energy is 4.32 eV (4.2 across c and 4.6 along c). The mean ε₁ first rises through zero at 1.50 eV, but with an ε₂ of 8.0 that is too damped to count as a plasmon. The lowest zero that is sharp, or has little loss, is the plasmon at 13.68 eV.", "Up to 8 eV, the mean ε₂ of the transitions between bands has a local peak of 24 at 3.6 eV. It is already over 1 at 0.3 eV, the lowest energy that is looked at, so no onset is given. A clear window, in which it stays under 1 just above the plasmon, is looked for only where the plasmon lies under 5 eV.", "At 633 nm, depending on the polarisation, it reflects 34% across c and 32% along c, a contrast of 2 points.", "Between 0.5 and 5 eV, a small sphere of it in water absorbs with its most prominent peak at 1.48 eV, where its cross-section for each volume is 17 μm² per μm³ and ε is −0.15 + 7.8i for the polarisation that absorbs most. By 5 eV that cross-section has risen further, to 53. The sphere's plasmon needs ε₁ near −3.5 and a small ε₂.", "From 1.49 eV to 1.58 eV, ε₁ is negative for one polarisation and positive for another, and that is the widest of several such stretches. But to count as hyperbolic it has to be larger in size than ε₂ in both, and no such range is 0.05 eV wide. Within that stretch it comes nearest at 1.52 eV, where ε is 1.5 + 7.5i across c and −1.3 + 8.3i along c."]}, "run_times": {"this_property": ["r²SCAN single point with independent-particle optics (8 atoms, 245 k-points, 120 bands, k·p interpolation between the k-points): 61 s on 4 vCPUs (AMD EPYC)."]}}